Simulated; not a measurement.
{"formula": "ZrCo", "space_group": "Pm-3m", "property": "relaxed structure and formation energy", "method": {"name": "r²SCAN", "program": "dft", "known_error": "On magnetic metals in our tests, it missed measured formation enthalpies by 0.08 eV per atom and volumes by 2% on average. Its competing phases and elements may have used any of our builds. Put on one zero, their energies agreed within 0.13 meV per atom in nine of ten, but about one magnetic run in fifty ended in another state."}, "notes": ["A learned potential took the relaxation's first steps, and DFT finished it. No distortion of lower symmetry was looked for, except any that an order of spins or orbitals brings, so the crystal may be unstable against one.", "The hull is built from a list of measured and predicted phases of these elements, in the same method. Most of those were relaxed by a learned potential and then loosely by DFT, which in a few left the potential's cell as it was.", "In our tests the cohesive energies of 22 transition metals missed by 0.4 eV per atom on average, and a compound carries its elements' errors in proportion.", "The states at the Fermi level are averaged over about 0.1 eV.", "The formation energy is relative to ω-Zr (lower in r²SCAN than its usual form) and ferromagnetic fcc Co (lower in r²SCAN than its usual form).", "r²SCAN puts the magnetic metals Cr, Fe and Co too low in energy beside many of their compounds, so one that has been made can seem unstable, most of all where that element is among its competing phases. In our tests, the formation energies of CoSb, Co₂P, Zr₂Co, HfCo₂, FeGe, FeSi and Cr₃Si lay about 0.1 to 0.2 eV per atom above measured ones, but those of Pt's alloys with Cr or Fe (CrPt₃, FePt, FePt₃ and Fe₃Pt) lay about as far below.", "r²SCAN can give a metal moments that are too large, or that the real one lacks, and can choose the wrong order."], "caution": "Some of these results are doubtful; see the notes after them.", "structure": {"cell": {"a": 3.209}, "sites": [["Zr", "1a", 0, 0, 0], ["Co", "1b", 0.5, 0.5, 0.5]], "relaxed_in": "r²SCAN", "before_relaxation": {"source": "a calculated one from the Alexandria database", "space_group": "Cmcm", "cell": {"a": 3.262, "b": 19.048, "c": 4.205}, "sites": [["Zr", "4c", 0, 0.0616, 0.25], ["Zr", "4c", 0, 0.8059, 0.25], ["Co", "4c", 0, 0.4418, 0.25], ["Co", "4c", 0, 0.6676, 0.25]]}}, "values": {"formation_energy_eV_per_atom": -0.318, "energy_above_hull_meV_per_atom": 0, "cohesive_energy_eV_per_atom": 5.53, "band_gap_eV": 0.0, "states_at_fermi_level_per_eV_per_atom": 0.52, "unenhanced_sommerfeld_coefficient_mJ_per_K2_per_mol_of_atoms": 1.24, "density_g_per_cm3": 7.54, "volume_Å3_per_atom": 16.53, "magnetic_order": "ferromagnetic", "kind_of_order_is_decided_in_this_method": false, "net_moment_μB_per_formula_unit": 0.98, "dimensions_of_bonding": 3, "is_polar": false, "nearest_neighbours_Å": {"Zr–Co": 2.78}, "neighbours": {"Zr": "8 Co at 2.78 Å and 6 Zr at 3.21 Å", "Co": "8 Zr at 2.78 Å and 6 Co at 3.21 Å"}, "lowest_mixture_of_other_formulas": [{"formula": "ZrCo2", "space_group": "Fd-3m", "share_of_atoms": 0.545, "formation_energy_eV_per_atom": -0.214, "structure_is_from": "the Materials Project"}, {"formula": "Zr7Co3", "space_group": "P6_3mc", "share_of_atoms": 0.455, "formation_energy_eV_per_atom": -0.161, "structure_is_from": "Alexandria"}], "energy_above_that_mixture_meV_per_atom": -128}, "measured": ["Measured at an unlisted temperature: a = 3.194 Å (Vestnik Moskovskogo Universiteta, Khimiya 23, 35, 1968; COD 1524036). The relaxed volume is 1.4% larger.", "The measured enthalpy of formation is −0.371 eV per atom, by direct synthesis calorimetry, taken here to be of the form with space group Pm-3m (Guo and Kleppa, Journal of Alloys and Compounds, 1998).", "A measured enthalpy of formation is usually for about 298 K, and from the elements in their standard states. It includes zero-point motion and the heat that the compound and its elements take up from 0 K, which a calculated formation energy leaves out.", "Measured: density 7.7 g/cm³.", "Measured: formation enthalpy -71.6 kJ/mol (298 K, direct synthesis calorimetry).", "Measured: volume 16.09 Å³/atom (diffraction)."], "notes_on_the_results": {"notes": ["The crystal's relaxation began in space group Cmcm with 8 atoms in the primitive cell, and ended within 0.03 Å of the higher symmetry of space group Pm-3m.", "Another structure of this formula, one built by analogy with a form of ZrRh, in space group Cmcm, lies 59 meV per atom above the crystal.", "The relaxed crystal is itself among the listed phases, one from the Materials Project, and the Materials Project or the COD lists a sample in its space group.", "The magnetic order is undecided, since an order that lay near or below parallel spins in rougher runs has no final run on this structure."]}, "run_times": {"relaxation_and_ground_state": ["The learned potential PET-OMat, first guess at the structure, which DFT may not use (8 atoms): 8 s on 4 vCPUs (AMD EPYC).", "r²SCAN single point, 20 runs: from 13 s (8 atoms, 80 k-points, spin-polarised) to 55 s (8 atoms, 336 k-points, spin-polarised, light settings) on 4 vCPUs (Intel Xeon), summing to 11 min.", "r²SCAN single point, 27 runs (spin-polarised): from 9 s to 75 s (both of those: 16 atoms, 168 k-points, light settings) on 16 vCPUs (Intel Xeon), summing to 13 min.", "r²SCAN relaxation, 11 runs (spin-polarised): from 23 s (8 atoms, 384 k-points, 7 steps) to 66 s (16 atoms, 144 k-points, 10 steps) on 16 vCPUs (Intel Xeon), summing to 7.3 min.", "r²SCAN single point, 2 runs (16 atoms, spin-polarised, light settings): 90 s (168 k-points) and 2.5 min (192 k-points) on 16 vCPUs (Intel Xeon).", "r²SCAN relaxation, 4 runs (16 atoms, 140 k-points, spin-polarised): from 2.5 min (4 steps) to 4.1 min (5 steps) on 4 vCPUs (Intel Xeon), summing to 13 min.", "r²SCAN relaxation (16 atoms, 320 k-points, spin-polarised, 4 steps): 62 s on 16 vCPUs (Intel Xeon).", "r²SCAN single point, 6 runs (spin-polarised): from 28 s (2 atoms, 6,292 k-points) to 6.0 min (16 atoms, 320 k-points) on 4 vCPUs (Intel Xeon), summing to 15 min.", "r²SCAN single point with band energies (2 atoms, 6,292 k-points, bands at 904 k-points, spin-polarised): 44 s on 4 vCPUs (Intel Xeon).", "Together these used 9.4 vCPU-hours."]}}